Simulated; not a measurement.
{"formula": "SrPd4Si4", "space_group": "P4_2/nmc", "property": "relaxed structure and formation energy", "method": {"name": "r²SCAN", "program": "dft", "known_error": "On alloys and other crystals with few anions or none in our tests, it missed measured formation enthalpies by 0.05 eV per atom and volumes by 1.5% on average. Its competing phases and elements may have used any of our builds. Put on one zero, their energies agreed within 0.13 meV per atom in nine of ten, but about one magnetic run in fifty ended in another state."}, "notes": ["A learned potential took the relaxation's first steps, and DFT finished it. No distortion of lower symmetry was looked for, except any that an order of spins or orbitals brings, so the crystal may be unstable against one.", "The hull is built from a list of measured and predicted phases of these elements, in the same method. Most of those were relaxed by a learned potential and then loosely by DFT, which in a few left the potential's cell as it was.", "In our tests the cohesive energies of 22 transition metals missed by 0.4 eV per atom on average, and a compound carries its elements' errors in proportion.", "The states at the Fermi level are averaged over about 0.1 eV.", "The formation energy is relative to fcc Sr (ferromagnetic in r²SCAN, unlike the real metal; the moments lower that metal by about 8 meV per Sr atom), fcc Pd (ferromagnetic in r²SCAN, unlike the real metal; the moments lower that metal by about 10 meV per Pd atom) and diamond Si."], "values": {"formation_energy_eV_per_atom": -0.616, "energy_above_hull_meV_per_atom": 49, "cohesive_energy_eV_per_atom": 4.71, "band_gap_eV": 0.0, "states_at_fermi_level_per_eV_per_atom": 0.3, "unenhanced_sommerfeld_coefficient_mJ_per_K2_per_mol_of_atoms": 0.72, "density_g_per_cm3": 6.85, "volume_Å3_per_atom": 16.86, "magnetic_order": "none", "dimensions_of_bonding": 3, "is_polar": false, "nearest_neighbours_Å": {"Si–Si": 2.33, "Pd–Si": 2.46, "Sr–Si": 3.33}, "neighbours": {"Sr": "12 Si (4 at 3.33 and 8 at 3.52 Å) and 12 Pd (8 at 3.49 and 4 at 3.53 Å)", "Pd": "5 Si (2 at 2.46, 1 at 2.47 and 2 at 2.53 Å), 4 Pd (1 at 2.84, 2 at 3.06 and 1 at 3.17 Å) and 3 Sr (2 at 3.49 and 1 at 3.53 Å)", "Si": "1 Si at 2.33 Å, 5 Pd (2 at 2.46, 1 at 2.47 and 2 at 2.53 Å) and 3 Sr (1 at 3.33 and 2 at 3.52 Å) [2 more Si at 3.37 Å]"}, "lowest_mixture_of_other_formulas": [{"formula": "SrPd6Si6", "space_group": "Ibam", "share_of_atoms": 0.722, "formation_energy_eV_per_atom": -0.627, "structure_is_from": "the Materials Project"}, {"formula": "SrPd2Si2", "space_group": "I4/mmm", "share_of_atoms": 0.278, "formation_energy_eV_per_atom": -0.763, "structure_is_from": "the Materials Project"}], "energy_above_that_mixture_meV_per_atom": 49}, "structure": {"origin_choice": 2, "cell": {"a": 6.018, "c": 8.38}, "sites": [["Sr", "2a", 0.75, 0.25, 0.75], ["Pd", "8g", 0.25, 0.0137, 0.6256], ["Si", "8g", 0.25, 0.056, 0.9186]], "relaxed_in": "r²SCAN", "before_relaxation": {"source": "a calculated one from the Alexandria database", "space_group": "P4_2/nmc", "origin_choice": 2, "cell": {"a": 6.071, "c": 8.413}, "sites": [["Sr", "2a", 0.75, 0.25, 0.75], ["Pd", "8g", 0.25, 0.0136, 0.6248], ["Si", "8g", 0.25, 0.0554, 0.9186]]}}, "notes_on_the_results": {"notes": ["Another structure of this formula, one from Alexandria in space group I4/m, lies 35 meV per atom below the crystal. That structure has a formation energy of −0.651 eV per atom and 17.8 Å³ per atom, and is listed with 9 atoms in its primitive cell. On its own mesh of k-points, that structure's gap is zero in r²SCAN.", "No lower state came from starting with parallel spins."]}, "run_times": {"relaxation_and_ground_state": ["The learned potential PET-MAD, first guess at the structure, which DFT may not use (18 atoms): 11 s on 4 vCPUs (AMD EPYC).", "r²SCAN single point, 5 runs (18 atoms): from 18 s (96 k-points, light settings) to 44 s (294 k-points) on 4 vCPUs (Intel Xeon), summing to 2.3 min.", "r²SCAN relaxation (18 atoms, 150 k-points, 5 steps): 18 s on 16 vCPUs (Intel Xeon).", "r²SCAN single point with band energies (18 atoms, 150 k-points, bands at 97 k-points): 20 s on 16 vCPUs (Intel Xeon).", "Together these used 20 vCPU-minutes."]}}